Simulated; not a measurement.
{"formula": "Ba2Ag2CoO2Se2", "space_group": "I4/mmm", "property": "surface energy and band edges", "of": {"face": "(0 0 1)", "terminations": ["half a plane of Se, with 2 Ag at 1.80 Å beneath it as cut", "half a plane of Se, with Ba at 1.52 Å beneath it as cut"]}, "method": {"name": "r²SCAN on a slab, with HSE06 for the band edges that are marked so", "program": "dft", "known_error": "Magnets with a gap are untested, and on ten faces of other crystals ionisation energies were on average 0.8 eV too low in r²SCAN and 0.4 eV off in HSE06, and up to 1.7 and 1.1 too low."}, "notes": ["The slab was started in the crystal's magnetic order, and no other was tried at the face.", "The band edges are the crystal's own, and leave out the face's states in the gap, which either side may hold.", "The moments are sizes, for each element's outermost atoms, however deep those lie. Each is within a sphere whose radius is about 0.4 of its atom's shortest bond, so a change in that bond at the face changes the value by that alone.", "The cut leaves half of one plane on each side, and a face that ends in a whole plane can have very different values.", "The slab's two sides differ, so its energy and stress are their means, and any pair of numbers is in the order of the terminations.", "The slab's atoms weren't shaken in DFT, so any distortion that orders the orbitals at the face may have been missed. In our tests with a U on six faces whose ions have a choice of orbitals, shaking lowered two surface energies, by 12 and 23%.", "The slab is bare and stoichiometric. A learned potential (PET-OMat) chose its cut and starting positions, from which r²SCAN relaxed it, with its middle held. A reconstruction may have been missed.", "The remaining notes are on the crystal's structure and ground state.", "r²SCAN can choose the wrong magnetic order, or give one to a crystal that really has none."], "caution": "Some of these results are doubtful; see the notes after them.", "values": {"mean_surface_energy_J_per_m2": 0.75, "ionisation_energy_eV": [6.11, 4.76], "electron_affinity_eV": [4.89, 3.55], "ionisation_energy_hse06_eV": [6.52, 5.14], "electron_affinity_hse06_eV": [4.69, 3.31], "empty_surface_states_below_conduction_bottom_eV": 0.73, "mean_tensile_surface_stress_averaged_over_directions_N_per_m": 0.6, "outer_atoms_move_out_from_slab_middle_A": [{"Se": -0.08}, {"Se": -0.32}], "moment_within_spheres_of_topmost_atoms_μB": [{"Co": 2.42}, {"Co": 2.43}], "their_moment_within_spheres_in_the_crystal_μB": [{"Co": 2.43}, {"Co": 2.43}]}, "structure": {"cell": {"a": 4.202, "c": 20.323}, "sites": [["Ag", "4d", 0, 0.5, 0.25], ["Ba", "4e", 0, 0, 0.4134], ["Co", "2a", 0, 0, 0], ["O", "4c", 0, 0.5, 0], ["Se", "4e", 0, 0, 0.1616]], "relaxed_in": "r²SCAN", "starting_structure": "a measured one from the Crystallography Open Database", "slab": {"atoms": 54, "thickness_A": 30.5, "surface_cell": {"a": 5.94, "b": 5.94, "gamma": 90.0}}}, "ground_state": {"method": "r²SCAN", "program": "dft", "energy_above_hull_meV_per_atom": 62, "magnetic_order": "antiferromagnetic"}, "notes_on_the_results": {"notes": ["A thinner slab gives 0.74 J/m² at the end of its relaxation, but 0.75 in its final run, which may be in another state of its spins or orbitals.", "The crystal itself has a stress across the face that comes to 0.7 N/m, so the surface stress may be off by about as much.", "The cut breaks 11.3 Ag–Se (2.76 Å) and 11.3 Ba–Se (3.34 Å) bonds per nm², besides 2.8 Co–Se (3.28 Å) contacts, for the two new faces together.", "Another cut of this face gives 0.81 J/m².", "The remaining notes are on the crystal's structure and ground state.", "Without a U, the gap in r²SCAN of a compound with moments on an open d shell can be several times too narrow."]}, "run_times": {"this_property": ["The learned potential PET-OMat, first guess at the structure, which DFT may not use (18 atoms): 14 s on 4 vCPUs (AMD EPYC).", "The learned potential PET-OMat, screening and relaxations of candidate slabs, 5 runs: from 1.7 min (at most 96 atoms, 1 face) to 6.0 min (at most 96 atoms, 11 faces) on 16 vCPUs (AMD EPYC), summing to 17 min.", "r²SCAN relaxation in a fixed cell, 10 runs (spin-polarised, cell with vacuum): from 57 s (36 atoms, 9 k-points, 6 steps) to 36 min (90 atoms, 6 k-points, 9 steps) on 16 vCPUs (AMD EPYC), summing to 2.0 h.", "r²SCAN single point, 20 runs (spin-polarised): from 35 s (36 atoms, 9 k-points, cell with vacuum) to 42 min (90 atoms, 12 k-points, cell with vacuum) on 16 vCPUs (AMD EPYC), summing to 3.1 h.", "r²SCAN single point, 2 runs (18 atoms, spin-polarised): 3.8 min (48 k-points) and 6.8 min (42 k-points) on 4 vCPUs (AMD EPYC).", "r²SCAN single point with band energies, 5 runs (spin-polarised, cell with vacuum): from 5.3 min (54 atoms, 25 k-points, bands at 28 k-points) to 46 min (90 atoms, 12 k-points, bands at 17 k-points) on 16 vCPUs (AMD EPYC), summing to 2.1 h.", "r²SCAN single point with band energies (18 atoms, 20 k-points, bands at 1 k-point, spin-polarised): 33 s on 4 vCPUs (AMD EPYC).", "HSE06 single point with band energies (18 atoms, 20 k-points, bands at 1 k-point, spin-polarised): 70 s on 16 vCPUs (AMD EPYC).", "HSE06 single point, out of memory (72 atoms, 4 k-points, spin-polarised, cell with vacuum): 12 s on 16 vCPUs (AMD EPYC).", "HSE06 single point (36 atoms, 9 k-points, spin-polarised, cell with vacuum): 1.7 h on 16 vCPUs (AMD EPYC).", "HSE06 single point, with its SCF unconverged, 2 runs (36 atoms, 9 k-points, spin-polarised, cell with vacuum): 10 to 17 min each on 16 vCPUs (AMD EPYC).", "HSE06 single point, with its SCF unconverged, 2 runs (54 atoms, 4 k-points, spin-polarised, cell with vacuum): 18 to 32 min each on 32 vCPUs (AMD EPYC).", "HSE06 single point, unfinished (54 atoms, 4 k-points, spin-polarised, cell with vacuum): 5.0 h on 32 vCPUs (AMD EPYC).", "Together these used 343 vCPU-hours.", "These runs were for 5 cuts of its faces together."]}}